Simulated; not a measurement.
{"property": "binding of a point defect to a dislocation", "host": "AlAs", "host_structure": "zinc-blende", "dislocation": "30° Shockley partial", "burgers_vector": "1/6⟨112⟩, 2.32 Å long", "line": "⟨110⟩", "glide_plane": "{111}", "core": "As core", "form": "glide set, with its core atoms paired along the line", "defect": "Ni in place of Al", "series": ["Substitutes for Al, and its vacancy, at the 30° Shockley partial (As core) in AlAs, by defect", "Ni in place of Al at the dislocations of AlAs, by dislocation"], "definition": "The defect's energy in the perfect crystal less that at its best place found at the core, each over the same cell without it, so that a positive value means attraction. The defect is defined by the atoms added and removed, and may take any shape. The main value has the Fermi level at the middle of each method's own gap, and on each side the charge that HSE06 makes stable there, among those found. The cores' own bands keep their filling.", "cell": "A periodic cell of 576 atoms, 16.1 Å long along the line, has two straight dislocations of opposite sign, joined by a ribbon of intrinsic stacking fault. Each lies 19 Å from the nearest other, and the cell was strained to cancel its mean stress, except along the line. The two cores are chemically unlike, and can carry opposite charges, which shifts each one's electrostatic potential. One dislocation takes the defect.", "method": "Plane-wave PAW DFT in our DFT code, at 0 K, with no vibrations or spin–orbit coupling. Every run has a cutoff of 330 eV (the middle of its fade, and below the program's default for many elements), with our DFT code's larger frozen core for As, and Gaussian smearing of 0.01 eV. r²SCAN relaxed the structures, at its own lattice. The values in HSE06 and a dielectric-dependent r²SCAN hybrid (12.1% exact exchange, which is 1/ε∞ in r²SCAN) are single points on those. Each supercell's energy follows our DFT code's search for lower electronic states, magnetic ones included. The reference is a perfect supercell of 576 atoms with the same length along the line. Forces are under 0.02 eV/Å, at the k-point (¼, ¼, ¼). Charged cells have Kumagai and Oba's correction, with r²SCAN's static permittivity (a mean of 10.3), and the two cells are aligned by the potential at the atoms farthest from the cores. A charge counts only where our own test finds its carriers bound to the defect, and not spread through the cell or along a core. A carrier that only a hybrid's own relaxation would trap is missed.", "search": "At the core the learned potential PET-OMat made 67 relaxations, from unlike sites and from random leaps. At each charge of the main search another learned potential relaxed 47 starts. DFT relaxed 23 structures: the lowest of those and some sites picked for their strain or bonding, and at other charges its own lowest and some with a bond opened. The perfect crystal was searched likewise, with 4 in DFT.", "known_errors": "This kind of calculation missed its small check against measurements. In Si, r²SCAN binds neutral O 44% and neutral B 90% more strongly than measured, and neutral Au 53% more weakly, though measurements average over sites. A weaker check of sites, mostly against images of nitride alloys, passed with 9 of 10: in eight cases in GaN, AlN and diamond (four from one experiment) r²SCAN puts the solute on the observed side of the core, as its size alone would, and in GaN it picks the dislocation that gathers more Al, but not the one that gathers more Mg. Binding energies in other hosts, and the charge levels, are unchecked. In 15 repeats, a cell with 1.8 times the atoms changed r²SCAN's binding by 0.025 eV (3%) on average, and by up to 0.08 eV (20%) for a charged dopant in GaAs. In 5, a longer line changed it by 0.016 eV (1%) on average. In 29 random cases, two searches from different seeds, one twice as wide and neither with exchanges of atoms, gave main values within 0.05 eV in 25. For a vacancy and an interstitial in SiC they differed by 0.6 and 0.7 eV (19 and 66%). In 6 cases the energy at some charge differed by over 0.1 eV, so the other charges and the levels are less sure. On 67 bindings in 14 semiconductors, r²SCAN in VASP differed by 0.024 eV (2%) on average, and at most by 0.18 eV (43%), for Cu in InP. That leaves out five in which VASP ended in another spin state, and those in which it gave no value. In 58 tests of r²SCAN, PBEsol and RPBE on small cells, these settings gave forces within 0.5% of those at 600 eV with the default cores.", "doubts": ["A charged defect's binding here includes the electrostatic potential of a charged line, which depends on the distance to the other core, and in a real crystal on its screening."], "charge": {"at_the_core": -1, "in_the_perfect_crystal": -1}, "binding_energy_eV": {"r²SCAN": 0.67, "HSE06": 0.66, "dielectric-dependent r²SCAN hybrid": 0.64}, "agreement": "All find attraction. They span 0.03 eV, or 5% of their mean size.", "by_charge": {"+1": {"r²SCAN at the core": "changes the other dislocation's bonds, probably by passing carriers to it", "r²SCAN in the perfect crystal": "4 As at 2.36–2.37 Å, 2.0 μB"}, "0": {"r²SCAN at the core": "leaves holes in a band", "r²SCAN in the perfect crystal": "4 As at 2.37–2.38 Å, 3.0 μB"}, "−1": {"r²SCAN at the core": "4 As at 2.40–2.46 Å, 2.0 μB", "r²SCAN in the perfect crystal": "4 As at 2.38–2.40 Å, 2.0 μB", "binding_eV": {"r²SCAN": 0.67, "HSE06": 0.66}}, "−2": {"r²SCAN at the core": "4 As at 2.34–2.41 Å, 1.0 μB, but not stable while the clean core is neutral, so the core itself may hold these carriers", "r²SCAN in the perfect crystal": "4 As at 2.36–2.38 Å, 1.0 μB"}, "−3": {"r²SCAN at the core": "4 As at 2.41–2.50 Å, 2.0 μB, but not stable while the clean core is neutral, so the core itself may hold these carriers", "r²SCAN in the perfect crystal": "not calculated"}}, "charge_levels": {"about": "Transitions between the charges that count, in eV above the perfect crystal's valence edge, so with no shallow, hydrogen-like ones. HSE06 has only the charges that r²SCAN makes stable, or nearly so, in or near its gap, at the core or in the crystal. The core's are given only within the window in which the clean core stays neutral, as judged by the clean array's bands and by opening a bond to trap two carriers.", "r²SCAN": {"crystal's_gap": 1.81, "in_the_perfect_crystal": {"0/−1": 0.66, "−1/−2": 1.76}, "window": [0.69, 1.05], "at_the_core": "none found", "binding_eV_with_the_Fermi_level_at_the_window's_ends": [0.67, 0.67]}, "HSE06": {"crystal's_gap": 2.09, "in_the_perfect_crystal": {"0/−1": 0.47, "−1/−2": 1.93}, "window": [0.68, 1.34], "at_the_core": "none found", "binding_eV_with_the_Fermi_level_at_the_window's_ends": [0.66, 0.66]}}, "structures_in_r²SCAN": {"about": "Of the main states. Atoms are given in Å from the guest, with z along the line, and at the core y normal to {111}. The crystal's nearest neighbours are 2.46 Å apart. A Löwdin charge depends on its basis, and suits only a comparison of the two places.", "clean_core": {"period_ang": 8.03, "in_8.03_ang_of_line": {"rings_of_3_4_5_or_7_atoms": {"5": 3}, "atoms_without_their_four_usual_neighbours": {"As bonded to 3 Al and 1 As": 2}}, "shortest_and_longest_bonds_ang": {"Al–As": [2.41, 2.55], "As–As": [2.53, 2.53]}, "least_and_greatest_bond_angle_deg": [91, 125]}, "at_the_core": {"ang_from_the_core's_middle": 1.8, "side": "level with its middle", "clean_site's_Voronoi_volume_percent_over_the_crystal's": 7.8, "clean_site's_neighbours": {"As": 4}, "electron's_potential_energy_at_the_clean_site_over_the_far_atoms'_eV": -0.46, "nearest_atoms": "4 As at 2.40–2.46 Å", "ang_off_its_site": 0.19, "host_atoms_that_moved_over_0.3_bonds": 0, "Lowdin_charge_e": 0.81, "moment_added_to_the_cell_muB": 2.0, "guest's_Hirshfeld_moment_muB": 1.28, "charge_correction_eV": 0.07, "atoms": ["Ni 0.00 0.00 0.00", "As -1.95 -0.79 1.14", "As 1.22 -0.61 -1.97", "As 1.36 -0.70 1.88", "As -0.15 2.40 -0.50", "Al -2.00 -3.19 0.48", "Al -1.35 3.30 1.40", "Al 1.41 -3.06 -1.88", "Al 0.24 0.12 3.87", "Al 2.14 3.35 -0.40", "Al 1.46 -3.13 2.13", "Al 3.61 0.14 1.85", "Al 0.28 0.15 -4.12", "Al 3.53 0.15 -2.14", "Al -4.15 0.17 0.80", "As -1.97 -0.87 3.66", "As -0.89 -3.88 -1.66", "As -0.11 2.55 3.50", "Al -1.31 3.31 -2.54"]}, "in_the_perfect_crystal": {"nearest_atoms": "4 As at 2.38–2.40 Å", "ang_off_its_site": 0.11, "host_atoms_that_moved_over_0.3_bonds": 0, "Lowdin_charge_e": 0.86, "moment_added_to_the_cell_muB": 2.0, "guest's_Hirshfeld_moment_muB": 1.35, "charge_correction_eV": 0.07, "atoms": ["Ni 0.00 0.00 0.00", "As 1.13 -0.82 1.93", "As -0.07 2.39 -0.15", "As -2.28 -0.74 -0.14", "As 1.04 -0.74 -2.03", "Al -0.01 0.00 3.91", "Al 3.42 0.00 1.93", "Al -1.18 3.27 1.85", "Al 1.13 -3.24 1.94", "Al -3.48 0.01 1.85", "Al 2.21 3.26 -0.11", "Al -2.35 -3.19 -0.10", "Al 3.37 0.01 -2.09", "Al 1.11 -3.19 -2.09", "Al -0.04 0.02 -4.08", "Al -3.51 0.02 -2.09", "Al -1.20 3.30 -2.10"]}}, "run_times": ["r²SCAN relaxation of the host alone in the dipole's cell, with a search for lower electronic states, in our DFT code (576 atoms): 28 s on one H100.", "a search of a defect's sites and shapes, with the learned potential PET-OMat, 2 runs (576 atoms): 155 to 160 s each on 16 vCPUs (AMD EPYC, Intel Xeon).", "r²SCAN relaxation of the defect in the dipole's cell, with a search for lower electronic states, in our DFT code, 23 runs (576 atoms): 54 to 408 s each on one H100.", "relaxations with a learned potential, and not DFT, 9 runs (576 atoms): 3 to 8 s each on one shared H100.", "r²SCAN relaxation of the host after the guest has left, in the dipole's cell, with a search for lower electronic states, in our DFT code, 2 runs (576 atoms): 37 to 46 s each on one H100.", "HSE06 single point of the defect in the dipole's cell, with a search for lower electronic states, in our DFT code, 3 runs (576 atoms): 112 to 211 s each on one H100.", "HSE06 single point of the host alone in the dipole's cell, with a search for lower electronic states, in our DFT code (576 atoms): 48 s on one H100.", "r²SCAN relaxation of carriers that the clean core traps, in the dipole's cell, with a search for lower electronic states, in our DFT code, 2 runs (576 atoms): 32 to 42 s each on one H100.", "HSE06 single point of carriers that the clean core traps, in the dipole's cell, with a search for lower electronic states, in our DFT code (576 atoms): 60 s on one H100.", "dielectric-dependent r²SCAN hybrid single point of the defect in the dipole's cell, with a search for lower electronic states, in our DFT code (576 atoms): 232 s on one H100.", "dielectric-dependent r²SCAN hybrid single point of the host alone in the dipole's cell, with a search for lower electronic states, in our DFT code (576 atoms): 67 s on one H100.", "r²SCAN relaxation of the host alone in the perfect supercell, with a search for lower electronic states, in our DFT code (576 atoms): 24 s on one H100.", "r²SCAN relaxation of the defect in the perfect supercell, with a search for lower electronic states, in our DFT code, 4 runs (576 atoms): 46 to 82 s each on one H100.", "HSE06 single point of the defect in the perfect supercell, with a search for lower electronic states, in our DFT code, 4 runs (576 atoms): 89 to 192 s each on one H100.", "HSE06 single point of the host alone in the perfect supercell, with a search for lower electronic states, in our DFT code (576 atoms): 50 s on one H100.", "dielectric-dependent r²SCAN hybrid single point of the defect in the perfect supercell, with a search for lower electronic states, in our DFT code (576 atoms): 182 s on one H100.", "dielectric-dependent r²SCAN hybrid single point of the host alone in the perfect supercell, with a search for lower electronic states, in our DFT code (576 atoms): 72 s on one H100."]}